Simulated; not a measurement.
{"formula": "Ba2Ir2In3Sn", "space_group": "Cm", "property": "relaxed structure and formation energy", "method": {"name": "r²SCAN", "program": "dft", "known_error": "On alloys and other crystals with few anions or none in our tests, it missed measured formation enthalpies by 0.05 eV per atom and volumes by 1.5% on average. Its competing phases and elements may have used any of our builds. Put on one zero, their energies agreed within 0.13 meV per atom in nine of ten, but about one magnetic run in fifty ended in another state."}, "notes": ["A learned potential took the relaxation's first steps, and DFT finished it. No distortion of lower symmetry was looked for, except any that an order of spins or orbitals brings, so the crystal may be unstable against one.", "The values with spin–orbit coupling rest on a further run, with no atom moved. All the others leave it out.", "The hull is built from a list of measured and predicted phases of these elements, in the same method. Most of those were relaxed by a learned potential and then loosely by DFT, which in a few left the potential's cell as it was.", "In our tests the cohesive energies of 22 transition metals missed by 0.4 eV per atom on average, and a compound carries its elements' errors in proportion.", "The states at the Fermi level are averaged over about 0.1 eV.", "A label such as Ba1 counts that element's sites, in the structure's order.", "The formation energy is relative to bcc Ba, fcc Ir, tetragonal In and grey Sn.", "Our list of phases has no other structure of this formula, so none was compared.", "r²SCAN puts grey tin, the reference for Sn, about 0.1 eV per atom too far below white tin, the metal (against the real difference in Mehl et al., arXiv:2010.07168). So a metal's formation energy can be about 0.1 eV too high for each Sn atom, as our fit to measured intermetallics also finds, with a wide scatter. That changes its energy above the hull only where elemental Sn is a competing phase."], "structure": {"cell": {"a": 11.833, "b": 4.481, "c": 7.99, "beta": 90.23}, "sites": [["Ba", "2a", 0, 0, 0], ["Ba", "2a", 0.1024, 0, 0.5026], ["Ir", "2a", 0.2679, 0, 0.9926], ["Ir", "2a", 0.8306, 0, 0.5046], ["In", "2a", 0.3802, 0, 0.3034], ["In", "2a", 0.3853, 0, 0.6907], ["In", "2a", 0.7196, 0, 0.1957], ["Sn", "2a", 0.7203, 0, 0.8073]], "relaxed_in": "r²SCAN", "before_relaxation": {"source": "a calculated one from the Open Quantum Materials Database", "space_group": "Cm", "cell": {"a": 11.681, "b": 4.512, "c": 8.063, "beta": 90.24}, "sites": [["Ba", "2a", 0, 0, 0], ["Ba", "2a", 0.1091, 0, 0.502], ["Ir", "2a", 0.2713, 0, 0.992], ["Ir", "2a", 0.834, 0, 0.5045], ["In", "2a", 0.3882, 0, 0.3025], ["In", "2a", 0.3936, 0, 0.691], ["In", "2a", 0.7186, 0, 0.1961], ["Sn", "2a", 0.7199, 0, 0.8064]]}}, "values": {"formation_energy_eV_per_atom": -0.528, "energy_above_hull_meV_per_atom": 3, "cohesive_energy_eV_per_atom": 4.13, "band_gap_eV": 0.0, "states_at_fermi_level_per_eV_per_atom": 0.45, "unenhanced_sommerfeld_coefficient_mJ_per_K2_per_mol_of_atoms": 1.06, "density_g_per_cm3": 8.8, "volume_Å3_per_atom": 26.48, "magnetic_order": "none", "formation_energy_with_spin_orbit_eV_per_atom": -0.52, "band_gap_with_spin_orbit_eV": 0.0, "states_at_fermi_level_with_spin_orbit_per_eV_per_atom": 0.46, "dimensions_of_bonding": 3, "is_polar": true, "nearest_neighbours_Å": {"Ir–Sn": 2.74, "Ir–In": 2.76, "Ba–Ir": 3.17}, "neighbours": {"Ba1": "3 Ir (1 at 3.17 and 2 at 3.54 Å), 7 In (4 at 3.60, 1 at 3.67 and 2 at 3.77 Å), 3 Sn (1 at 3.65 and 2 at 3.77 Å) and 2 Ba at 4.16 and 4.19 Å", "Ba2": "3 Ir (1 at 3.22 and 2 at 3.51 Å), 2 Sn at 3.59 Å, 8 In at 3.60 to 3.80 Å and 2 Ba at 4.16 and 4.19 Å", "Ir1": "2 Sn at 2.74 Å, 4 In (1 at 2.79, 1 at 2.81 and 2 at 2.83 Å) and 3 Ba (1 at 3.17 and 2 at 3.54 Å)", "Ir2": "1 Sn at 2.75 Å, 5 In (2 at 2.76, 1 at 2.79 and 2 at 2.82 Å) and 3 Ba (1 at 3.22 and 2 at 3.51 Å)", "In1": "3 Ir (1 at 2.81 and 2 at 2.82 Å), 3 In (2 at 3.06 and 1 at 3.09 Å) and 5 Ba (2 at 3.60, 1 at 3.66 and 2 at 3.80 Å)", "In2": "3 Ir (2 at 2.76 and 1 at 2.79 Å), 1 In at 3.09 Å, 2 Sn at 3.12 Å and 5 Ba (2 at 3.60, 1 at 3.66 and 2 at 3.73 Å)", "In3": "3 Ir (1 at 2.79 and 2 at 2.83 Å), 2 In at 3.06 Å, 1 Sn at 3.10 Å and 5 Ba (2 at 3.60, 1 at 3.67 and 2 at 3.77 Å)", "Sn": "3 Ir (2 at 2.74 and 1 at 2.75 Å), 3 In (1 at 3.10 and 2 at 3.12 Å) and 5 Ba (2 at 3.59, 1 at 3.65 and 2 at 3.77 Å)"}, "lowest_mixture_of_other_formulas": [{"formula": "Ba3Ir4Sn4", "space_group": "I-43m", "share_of_atoms": 0.344, "formation_energy_eV_per_atom": -0.55, "structure_is_by_analogy": true}, {"formula": "BaIrIn2", "space_group": "Cmcm", "share_of_atoms": 0.333, "formation_energy_eV_per_atom": -0.503, "structure_is_from": "the Materials Project"}, {"formula": "BaIr2In5", "space_group": "Immm", "share_of_atoms": 0.167, "formation_energy_eV_per_atom": -0.428, "structure_is_from": "Alexandria"}, {"formula": "BaIn2", "space_group": "Imma", "share_of_atoms": 0.156, "formation_energy_eV_per_atom": -0.655, "structure_is_from": "the Materials Project"}], "energy_above_that_mixture_meV_per_atom": 3}, "notes_on_the_results": {"notes": ["The relaxed crystal is itself among the listed phases, one from OQMD.", "No lower state came from starting with parallel or opposed spins."]}, "run_times": {"relaxation_and_ground_state": ["The learned potential PET-MAD, first guess at the structure, which DFT may not use (8 atoms): 13 s on 4 vCPUs (AMD EPYC).", "r²SCAN single point, 7 runs (8 atoms): from 16 s (162 k-points, light settings) to 31 s (162 k-points, spin-polarised, light settings) on 4 vCPUs (AMD EPYC), summing to 2.6 min.", "r²SCAN single point, 5 runs: from 12 s (16 atoms, 81 k-points, spin-polarised, light settings) to 24 s (16 atoms, 96 k-points, spin-polarised, light settings) on 16 vCPUs (AMD EPYC), summing to 91 s.", "r²SCAN relaxation, 2 runs (8 atoms): 20 s (200 k-points, 7 steps) and 31 s (480 k-points, 5 steps) on 16 vCPUs (AMD EPYC).", "r²SCAN single point with band energies (8 atoms, 225 k-points, bands at 264 k-points): 36 s on 16 vCPUs (AMD EPYC).", "r²SCAN single point with density of states (8 atoms, 96 k-points, 768-point k-mesh for the density of states): 30 s on 16 vCPUs (AMD EPYC).", "r²SCAN+SOC single point with density of states (8 atoms, 96 k-points, 768-point k-mesh for the density of states): 52 s on 16 vCPUs (AMD EPYC).", "Together these used 80 vCPU-minutes."]}}